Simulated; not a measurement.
{"formula": "NaGaSn2F8", "space_group": "P-1", "property": "spin–orbit splittings at the band edges", "method": {"name": "r²SCAN with spin–orbit coupling", "program": "dft", "known_error": "In our tests on 11 semiconductors with no atom heavier than tellurium, r²SCAN's split-off energies were typically 5% under the measured ones (in Carrier and Wei, arXiv:cond-mat/0403409), while its gaps are usually too narrow, and its spin splittings have had only one test against measurement (Sakano et al., arXiv:1205.3005)."}, "notes": ["The bands, and so the gap, were made self-consistent with spin–orbit coupling, with no atom moved.", "The crystal has an inversion, which with time reversal keeps every level twofold, so no band's spins are split.", "Coordinates of k are in the reciprocal axes of the conventional cell.", "The remaining notes are on the crystal's structure and ground state.", "The gap of a halide in r²SCAN is typically 25 to 35% too narrow, by our tests."], "caution": "The crystal's structure or ground state is in some doubt; see the notes after the results.", "values": {"r²SCAN_gap_without_the_coupling_eV": 3.58, "r²SCAN_gap_with_the_coupling_eV": 3.56, "valence_top_at": "zone-boundary point k = (0, 0.5, 0)", "conduction_bottom_at": "Γ", "valence_spin_splitting_meV": 0, "valence_spin_splitting_coefficient_α_eV_Å": 0, "conduction_spin_splitting_meV": 0, "conduction_spin_splitting_coefficient_α_eV_Å": 0}, "structure": {"cell": {"a": 5.146, "b": 5.228, "c": 7.005, "alpha": 98.73, "beta": 99.63, "gamma": 85.5}, "sites": [["Na", "1a", 0, 0, 0], ["Ga", "1b", 0, 0, 0.5], ["Sn", "2i", 0.5073, 0.4788, 0.7402], ["F", "2i", 0.2158, 0.211, 0.721], ["F", "2i", 0.1366, 0.7064, 0.6115], ["F", "2i", 0.2561, -0.0324, 0.3367], ["F", "2i", 0.329, 0.6866, 0.984]], "relaxed_in": "r²SCAN", "starting_structure": "a calculated one from the Alexandria database"}, "ground_state": {"method": "r²SCAN", "program": "dft", "energy_above_hull_meV_per_atom": 48, "magnetic_order": "none"}, "notes_on_the_results": {"notes": ["Without the coupling, neither edge is a threefold level that lies clear of the other bands, so no split-off energy is given.", "The remaining notes are on the crystal's structure and ground state.", "The crystal's relaxation moved far from the starting structure."]}, "run_times": {"this_property": ["r²SCAN+SOC single point with band energies (12 atoms, 60 k-points, with a search for the band edges over many further k-points): 15 s on 16 vCPUs (Intel Xeon)."]}}